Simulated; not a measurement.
{"formula": "CdSe", "space_group": "P6_3mc", "property": "a dopant's or impurity's charge states, levels and formation energy", "of": {"defect": "I on Se's site"}, "series": ["Guests on Se's site in CdSe (P6_3mc)", "I on Se's site in different crystals"], "results": {"r²SCAN+rVV10": {"method": {"name": "r²SCAN+rVV10 supercell at one k-point, searched from several starting structures in PBEsol, corrected for its size, and set against HSE06's band edges, with the energies of the states that are stable or nearly so from a larger supercell of 96 atoms at four k-points", "program": "VASP 6.6.1 for the supercells and the alignment of the band edges, and our DFT code for the host's permittivities, gap in HSE06 and competing phases, with our own scripts for the search, the relaxations and the size correction", "known_error": "As it's run here, 16 levels of single donors were 0.12 eV from measured ones on average, or 39% of their mean depth. It gave no value for 4 more, which may be the harder ones. The tests of the method as it's run here weren't blind: the calculation, and our rules for which values count, were refined after results on those cases had been seen, though nothing was fitted to them. With earlier builds and no larger supercell, a blind test missed our pass mark on 20 donors, whose depths were 0.15 eV from measured ones on average (75% of the mean depth). Formation energies were checked only for 8 interstitial 3d metals in Si, and were 0.43 eV (16%) from measured ones on average, and mostly too low.", "formation_energies": "They are VASP's, all lowered by 0.04 eV, which is our DFT code's difference from it on single points at a charge of +1, each with its own elements. That is because VASP's PAW files here are lighter."}, "values": {"host_band_gap_in_HSE06_eV": 1.58, "stable_charges": [1, 0], "transition_levels": [{"charges": "+1/0", "rests_on": "a hydrogen-like model with r²SCAN's band mass", "above_valence_band_eV": 1.57, "below_conduction_band_eV": 0.02, "kind": "shallow donor"}], "formation_energy_with_fermi_level_at_valence_band_top_eV": {"+1": -1.12, "0": 0.45}, "formation_energy_with_fermi_level_in_mid_gap_eV": -0.32, "growth_for_these_energies": {"favours_the_defect": "most", "chemical_potentials_from_elements_at_0_K_eV": {"I": -1.06, "Se": -1.45}, "in_equilibrium_with": ["elemental Cd", "I₂ gas at 1000 K and 1 bar"]}}, "bader_charges": {"method": "Bader's partition of r²SCAN+rVV10's density in our DFT code, on VASP's structures and spins, in units of e. They are usually much smaller than formal charges.", "by_the_cell's_charge": {"+1": {"guest": -0.45, "atom_that_it_replaces": -0.82, "nearest_neighbours": [{"element": "Cd", "count": 4, "mean_charge": 0.82, "in_the_perfect_crystal": 0.82}]}}}, "second_code": {"method": "Our DFT code repeated the stable states in r²SCAN+rVV10 as single points on VASP's structures and spins, with its own PAW files and its own energies of the elements. It then searched each for a lower electronic state, with the spin free and the atoms held. The structures, the band edges, any change in a larger supercell and any hydrogen-like estimate are taken from the first calculation, so those aren't checked.", "formation_energy_from_the_elements_in_mid_gap": {"VASP_eV": 0.11, "dft_eV": 0.07, "difference_as_percent": -39.3}, "search_by_charge": {"+1": "It found no state more than 0.05 eV lower."}}}, "HSE06": {"method": {"name": "HSE06 supercell at one k-point, with the atoms relaxed from where r²SCAN+rVV10 left them after a search in PBEsol, and corrected for its size, with r²SCAN+rVV10's changes of energy in a larger supercell of 96 atoms at four k-points", "program": "Our DFT code, after the semilocal runs in VASP 6.6.1, with our own scripts for the search, the relaxations and the size correction", "known_error": "As it's run here, 19 levels of single donors were 0.10 eV from measured ones on average, or 32% of their mean depth. It gave no value for 1 more, which may be the harder ones. The tests of the method as it's run here weren't blind: the calculation, and our rules for which values count, were refined after results on those cases had been seen, though nothing was fitted to them. With an earlier build of VASP, no larger supercell and the atoms held, a blind test missed our pass mark on 20 donors, whose depths were 0.13 eV from measured ones on average (59% of the mean depth)."}, "values": {"host_band_gap_eV": 1.58, "stable_charges": [1, 0], "transition_levels": [{"charges": "+1/0", "rests_on": "a hydrogen-like model with r²SCAN's band mass", "above_valence_band_eV": 1.57, "below_conduction_band_eV": 0.02, "kind": "shallow donor"}]}}, "DD-RSH-CAM": {"method": {"name": "DD-RSH-CAM supercell at one k-point, with the atoms relaxed from where r²SCAN+rVV10 left them after a search in PBEsol, and corrected for its size, with r²SCAN+rVV10's changes of energy in a larger supercell of 96 atoms at four k-points", "program": "Our DFT code, after the semilocal runs in VASP 6.6.1, with our own scripts for the search, the relaxations and the size correction", "known_error": "As it's run here, 20 levels of single donors were 0.15 eV from measured ones on average, or 50% of their mean depth, and mostly too deep. The tests of the method as it's run here weren't blind: the calculation, and our rules for which values count, were refined after results on those cases had been seen, though nothing was fitted to them. With an earlier build of VASP, no larger supercell and the atoms held, a blind test missed our pass mark on 17 donors, whose depths were 0.19 eV from measured ones on average (79% of the mean depth)."}, "values": {"host_band_gap_eV": 2.1, "stable_charges": [1, 0], "transition_levels": [{"charges": "+1/0", "rests_on": "a hydrogen-like model with r²SCAN's band mass", "above_valence_band_eV": 2.09, "below_conduction_band_eV": 0.02, "kind": "shallow donor"}]}}}, "agreement": "The functionals r²SCAN+rVV10, HSE06 and DD-RSH-CAM agree that this defect can turn positive (a donor level), and that it is stable at a charge of +1 and 0. A level counts here however deep it is, and needn't dope the crystal. The one level that can be compared is (+1/0): r²SCAN+rVV10, HSE06 and DD-RSH-CAM make it shallow by the same hydrogen-like model, and differ by 1% of the gap. These results aren't independent: the hybrids start from r²SCAN+rVV10's structures and spins, or from each other's, and try no other charge, and r²SCAN+rVV10 takes HSE06's band edges.", "formation_energy_from_the_elements_in_mid_gap": {"about": "The guest comes from its element at 0 K, and any atom that it replaces returns to its own, so no compound limits their chemical potentials. The Fermi level is in the middle of HSE06's gap, and each method has its own lowest charge there. The elements have r²SCAN's structures and magnetic orders in each method, but for weak moments and moves worth under 0.05 eV, and any change that r²SCAN found in a larger supercell is added in each. Unless it's noted otherwise, the r²SCAN and rev-vdW-DF2 values are VASP's, shifted by our DFT code's difference from it on single points in r²SCAN. The HSE06 value comes from the same code and supercells as its levels, with no dispersion forces. The rev-vdW-DF2 value comes from single points in VASP on r²SCAN's structures and spins, at each charge within 0.5 eV of the lowest in r²SCAN. HSE06's and rev-vdW-DF2's formation energies haven't been checked against measurements.", "r²SCAN+rVV10": {"program": "VASP, shifted towards our DFT code", "charge": 1, "energy_eV": 0.07}, "HSE06": {"program": "our DFT code", "charge": 1, "energy_eV": 0.08, "by_charge_with_fermi_level_at_valence_band_top_eV": {"+1": -0.71}}, "rev-vdW-DF2": {"program": "VASP, shifted towards our DFT code", "charge": 1, "energy_eV": 0.08}, "agreement": {"on_the_sign": "too near zero to tell", "spread_eV": 0.01}}, "explaining_quantities": {"about": "These are for the first supercell, and the charges that came out stable, except those whose energy is only an estimate. Each functional relaxes from the last one's structure, and stops once it's predicted to gain under 8 meV more (16 in r²SCAN, after its first step), so distances may be a few hundredths of an Å off its own minimum, or still the last one's. One k-point can split bonds that should be equal, by as much as 6% for a soft centre in a narrow gap, and so a splitting of that size doesn't show a real distortion. A guest's move off its site may be false too. Orbitals are Kohn–Sham ones at the supercell's one k-point, which misses the band edges, and count from that functional's own valence-band top with no correction for the cell's charge, so they aren't transition levels. The nearest atoms needn't all be bonded.", "host_band_edges_on_r²SCAN+rVV10's_structure_with_the_mean_potentials_aligned": {"r²SCAN+rVV10": {"valence_band_top_eV": 0.0, "conduction_band_bottom_eV": 1.07}, "HSE06": {"valence_band_top_eV": -0.29, "conduction_band_bottom_eV": 1.3}}, "host_static_permittivity_in_r²SCAN_principal_values": [9.4, 9.4, 9.9], "r²SCAN+rVV10": {"moments_and_shares": "within VASP's atomic spheres", "nearest_atoms_of_the_replaced_atom_Å": {"Cd": [2.64, 2.64, 2.64, 2.65]}, "by_charge": {"+1": {"no_atom_moved_in_this_functional": true, "nearest_atoms_Å": {"Cd": [2.96, 2.97, 2.98, 2.99]}, "guest_off_its_site_Å": 0.02, "largest_move_of_a_host_atom_Å": 0.36, "the_cell's_moment_μB": 0, "highest_filled_orbital": {"eV": -0.24, "percent_on_the_guest": 1}, "lowest_empty_orbital": {"eV": 2.11, "percent_on_the_guest": 2}}}}, "HSE06": {"moments_and_shares": "Hirshfeld's and Voronoi's, in our DFT code", "nearest_atoms_of_the_replaced_atom_Å": {"Cd": [2.64, 2.64, 2.64, 2.65]}, "by_charge": {"+1": {"no_atom_moved_in_this_functional": true, "nearest_atoms_Å": {"Cd": [2.96, 2.97, 2.98, 2.99]}, "guest_off_its_site_Å": 0.02, "largest_move_of_a_host_atom_Å": 0.36, "the_cell's_moment_μB": 0, "highest_filled_orbital": {"eV": -0.26, "percent_on_the_guest": 1}, "lowest_empty_orbital": {"eV": 2.63, "percent_on_the_guest": 2}}}}, "DD-RSH-CAM": {"moments_and_shares": "Hirshfeld's and Voronoi's, in our DFT code", "nearest_atoms_of_the_replaced_atom_Å": {"Cd": [2.64, 2.64, 2.64, 2.65]}, "by_charge": {"+1": {"no_atom_moved_in_this_functional": true, "nearest_atoms_Å": {"Cd": [2.96, 2.97, 2.98, 2.99]}, "guest_off_its_site_Å": 0.02, "largest_move_of_a_host_atom_Å": 0.36, "the_cell's_moment_μB": 0, "highest_filled_orbital": {"eV": -0.27, "percent_on_the_guest": 1}, "lowest_empty_orbital": {"eV": 3.16, "percent_on_the_guest": 2}}}}}, "structure": {"host": {"relaxed_in": "r²SCAN+rVV10", "relaxed_by": "our DFT code", "cell": {"a": 4.316, "c": 7.043}, "sites": [["Cd", "2b", "1/3", "2/3", 0], ["Se", "2b", "1/3", "2/3", 0.3757]], "starting_structure": "a measured one from the Crystallography Open Database"}, "defect_in_r²SCAN+rVV10": {"supercell_vectors_Å": [[8.633, 0.0, -7.043], [-4.316, 7.476, -7.043], [4.316, 7.476, 7.043]], "the_16_nearest_atoms_from_the_guest_by_charge_Å": {"+1": [["Cd", 0.0, 2.79, 0.99], ["Cd", -2.43, -1.39, 0.99], ["Cd", 2.43, -1.4, 0.99], ["Cd", -0.02, -0.01, -2.99], ["Se", 2.18, -1.27, -3.53], ["Se", -0.01, 2.53, -3.53], ["Se", 2.19, 3.75, 0.0], ["Se", 2.15, -3.78, -0.01], ["Se", -4.35, 0.03, -0.01], ["Se", -2.16, -3.78, 0.01], ["Se", 4.36, 0.03, 0.01], ["Se", 2.16, -1.25, 3.57], ["Se", -2.2, 3.76, 0.02], ["Se", -0.02, 2.5, 3.58], ["Se", -2.22, -1.28, -3.53], ["Se", -2.18, -1.26, 3.58]]}}}, "notes": {"on all the methods": ["Charges from +1 to −1 were calculated, in a supercell of 48 atoms whose images lie 11.1 Å apart. There, at one mean-value k-point, away from Γ, VASP relaxed 16 defect structures with PBEsol, and then, with r²SCAN+rVV10, the best at each charge that the defect held. A relaxation stops, often at its first step in the second functional, once it is predicted to gain under 4 meV more in the first or 8 meV in the second (16 after its first step), and that gain is counted. One that runs out of steps may have up to 50 meV left. The size correction (after Kumagai and Oba) uses a static permittivity of 9.4 to 10.0 by axis. Of the structures in PBEsol, 4 began from random distortions, at a charge of +1. Where PBEsol left other forms near the best there, the lowest few were relaxed in r²SCAN+rVV10 too. Last, one in PBEsol began from the best structure of a nearby charge. That stage found no clearly lower state that is counted.", "At a charge of +1, it has 4 Cd at 2.97 Å, where Se had 4 Cd at 2.64 Å.", "At a charge of −1 the extra electrons spread widely from each of the search's usual starting structures that settled in PBEsol, whose conduction band lies too low. So four distorted starting structures were relaxed again at a k-point where that band lies 0.75 eV higher. The lowest structure that kept those electrons localised was relaxed in r²SCAN+rVV10 at the usual k-point, and kept them there too.", "Only the nearest neighbours are listed, so longer bonds may be left out.", "Every value leaves out spin–orbit coupling, which in r²SCAN+rVV10 narrows the host's gap by 0.12 eV (11%).", "The host was relaxed with its symmetry kept. On a coarser k-mesh that both codes took, VASP's gap with the supercell's PAW files differs from our DFT code's in HSE06 by −0.005 eV (−0.3%), and in DD-RSH-CAM by +0.011 eV (+0.5%).", "DD-RSH-CAM's share of exact exchange comes from the electronic permittivity in r²SCAN, and wasn't made self-consistent. Fitted to the screening in the random-phase approximation on r²SCAN's bands, its inverse range is 1.19 Å⁻¹.", "The search can still miss a lower structure. In 91 settled defects of a random sample, twelve further random starting structures at each charge that they held lowered the least energy at some Fermi level by over 0.1 eV in 11, in r²SCAN's first supercell. The median of those falls was 0.4 eV (17% of the gap), and the largest 1.9 eV. Counting unstable charges too, 27 of 424 states fell by over 0.1 eV. This record's values include no such further random structures.", "To scale any error here, 0.1 eV is 6.3% of this crystal's gap in HSE06. The tests and other runs of ours that the methods' notes cite mostly used earlier builds of the programs."], "on r²SCAN+rVV10": ["Aligned by the mean electrostatic potential, HSE06's valence-band top lies 0.29 eV below r²SCAN+rVV10's, and its conduction-band bottom 0.22 eV above r²SCAN+rVV10's, whose gap is 1.07 eV with the supercell's settings. Unless it is said below, a deep level stays put while those edges move, so its depth changes by that edge's shift.", "With r²SCAN+rVV10, VASP also relaxed the states that are stable or nearly so in a larger supercell, of 96 atoms whose images lie 14.1 Å apart, and corrected them likewise. That changed their energies by −0.01 eV at +1. In that cell they and the perfect crystal were last relaxed with four k-points in place of one, which by itself changed their energies by up to 0.01 eV. The results include those changes, while the structures are the first cell's. Any other charge takes the change of the nearest one that was repeated. Counting from the valence-band top, the first cell alone gave (+1/0) shallow, about 0.017 eV from the conduction-band bottom by a hydrogen-like model.", "The level (+1/0) is shallow: no deeper state of its electron was found by a search that began in PBEsol, and a hydrogen-like model with a calculated band mass of 0.11 free-electron masses binds it by roughly 0.017 eV.", "With the Fermi level at the valence-band top, the formation energy is 3.96 eV at a charge of −1. By these runs that charge is never stable, and in a larger cell the defect may not keep it.", "I₂ is taken as no richer than at 1000 K and 1 bar, and all else is at 0 K. With the Fermi level less than 1.12 eV above the valence-band top its energy is below zero, so it would form until it had pushed the Fermi level back.", "The supercell's shape and volume were held, and the strain around this I reaches its images, so the formation energies may be too high or too low.", "The chemical potentials rest on energies at 0 K in r²SCAN+rVV10, by our DFT code, of the elements, the host and any competing phases, each relaxed within its symmetry and searched for lower magnetic states in small cells. Those phases were picked from lists of known and predicted crystals by earlier calculations and learned potentials' estimates, so one may have been missed. Unmeasured cells that seem to be only the host with a little of the guest weren't counted."], "on HSE06": ["Our DFT code then relaxed the perfect cell and three of the defect's structures in HSE06, on the same lattice but without dispersion forces. The perfect cell's atoms hardly moved. The valence-band top and the gap of 1.58 eV are HSE06's by our DFT code for the crystal's own cell, whose atoms were relaxed likewise, but on a k-mesh and with its symmetry kept. That hardly changed the gap.", "At each structure's end our DFT code searched for a lower electronic state, with the net spin free. The atoms were held in that search, so it can miss a state that is lower only once they have moved. For the states that count it found none more than 0.03 eV lower.", "With r²SCAN+rVV10, VASP also relaxed the states that are stable or nearly so in a larger supercell, of 96 atoms whose images lie 14.1 Å apart, and corrected them likewise. That changed their energies by −0.01 eV at +1. In that cell they and the perfect crystal were last relaxed with four k-points in place of one, which by itself changed their energies by up to 0.01 eV. HSE06 wasn't run in that cell, and its energies at those charges are given the same changes. Any other charge takes the change of the nearest one that was repeated.", "As the Fermi level rises through the gap, the defect's charge goes from +1 to 0. (+1/0) is shallow: no deeper state of its electron was found, and a hydrogen-like model with a calculated band mass of 0.11 free-electron masses binds it by roughly 0.017 eV. No negative state was found to be stable in the gap.", "Counting from the valence-band top, the study from r²SCAN+rVV10's energies, in the same gap, has (+1/0) shallow, about 0.017 eV from the conduction-band bottom by a hydrogen-like model.", "In HSE06 some of the charge is in a band at a charge of 0, so that state is left out.", "The defect's own relaxation in HSE06 gained 0.00 eV at +1 and 0.03 eV at −1.", "These further numbers aren't settled. A state at a charge of 0 isn't counted, since some of the charge is in a band. If it is counted, then by HSE06's own states, at +1, 0 and −1, (+1/0) lies 0.82 eV inside the conduction band. The energy of so spread an electron depends on the cell. At its one k-point, the perfect crystal's lowest empty level lies 1.09 eV above the conduction-band bottom, and the electron gains up to 0.10 eV by exchange with itself.", "A shallow level's depth isn't the hybrid's own, since the model takes the mass and permittivity that the study in r²SCAN used."], "on DD-RSH-CAM": ["Our DFT code then relaxed the perfect cell and three of the defect's structures in DD-RSH-CAM, on the same lattice but without dispersion forces. The perfect cell's atoms hardly moved. The valence-band top and the gap of 2.10 eV are DD-RSH-CAM's by our DFT code for the crystal's own cell, whose atoms were relaxed likewise, but on a k-mesh and with its symmetry kept. That hardly changed the gap. DD-RSH-CAM's share of exact exchange falls from 100% at short range to 16% at long range, which is the inverse of the crystal's electronic permittivity, and is half way between at 0.4 Å.", "At each structure's end our DFT code searched for a lower electronic state, with the net spin free. The atoms were held in that search, so it can miss a state that is lower only once they have moved. For the states that count it found none more than 0.03 eV lower.", "With r²SCAN+rVV10, VASP also relaxed the states that are stable or nearly so in a larger supercell, of 96 atoms whose images lie 14.1 Å apart, and corrected them likewise. That changed their energies by −0.01 eV at +1. In that cell they and the perfect crystal were last relaxed with four k-points in place of one, which by itself changed their energies by up to 0.01 eV. DD-RSH-CAM wasn't run in that cell, and its energies at those charges are given the same changes. Any other charge takes the change of the nearest one that was repeated.", "As the Fermi level rises through the gap, the defect's charge goes from +1 to 0. (+1/0) is shallow: no deeper state of its electron was found, and a hydrogen-like model with a calculated band mass of 0.11 free-electron masses binds it by roughly 0.017 eV. No negative state was found to be stable in the gap.", "Counting from the valence-band top, the study from r²SCAN+rVV10's energies, in HSE06's gap of 1.6 eV, has (+1/0) shallow, about 0.017 eV from the conduction-band bottom by a hydrogen-like model.", "In DD-RSH-CAM some of the charge is in a band at a charge of 0, so that state is left out.", "The defect's own relaxation in DD-RSH-CAM gained 0.00 eV at +1 and 0.02 eV at −1.", "These further numbers aren't settled. A state at a charge of 0 isn't counted, since some of the charge is in a band. If it is counted, then by DD-RSH-CAM's own states, at +1, 0 and −1, (+1/0) lies 0.67 eV inside the conduction band. The energy of so spread an electron depends on the cell. At its one k-point, the perfect crystal's lowest empty level lies 1.10 eV above the conduction-band bottom, and the electron gains up to 0.26 eV by exchange with itself.", "A shallow level's depth isn't the hybrid's own, since the model takes the mass and permittivity that the study in r²SCAN used."]}, "run_times": ["HSE06 single point, with a search for lower states, in our DFT code (48 atoms): 189 s on 8 vCPUs (AMD EPYC).", "HSE06 relaxation, with a search for lower states, in our DFT code, 4 runs (48 atoms): 92 to 632 s each on 8 vCPUs (AMD EPYC, Intel Xeon).", "HSE06 band edges of the host in our DFT code (4 atoms): 6 s on 16 vCPUs (AMD EPYC).", "HSE06 relaxation of the host's own cell in our DFT code (4 atoms): 55 s on 8 vCPUs (Intel Xeon).", "DD-RSH-CAM single point, with a search for lower states, in our DFT code (48 atoms): 236 s on 8 vCPUs (AMD EPYC).", "DD-RSH-CAM relaxation, with a search for lower states, in our DFT code, 4 runs (48 atoms): 107 to 946 s each on 8 vCPUs (AMD EPYC, Intel Xeon).", "DD-RSH-CAM band edges of the host in our DFT code (4 atoms): 9 s on 16 vCPUs (AMD EPYC).", "DD-RSH-CAM relaxation of the host's own cell in our DFT code (4 atoms): 51 s on 8 vCPUs (Intel Xeon).", "HSE06 single point of a reference in our DFT code, 2 runs (3 to 4 atoms): 17 s each on 8 vCPUs (AMD EPYC).", "r²SCAN+rVV10 single point, with a search for lower states, in our DFT code, 2 runs (48 atoms): 43 to 71 s each on 8 vCPUs (AMD EPYC, Intel Xeon).", "r²SCAN+rVV10 single point of a reference in our DFT code, 2 runs (3 to 4 atoms): 3 to 4 s each on 8 vCPUs (AMD EPYC)."]}